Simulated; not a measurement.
{"compound": "In2(C7H10F6NO2)2(Me)4", "formula": "C18H32F12In2N2O4", "g_per_mol": 798.1, "ligands_with_charges_guessed_from_their_bond_lengths": {"C7H10F6NO2": "COCCNCC([O-])(C(F)(F)F)C(F)(F)F, bound by 1 N and 1 O to 2 metal atoms", "Me": "[CH3-], bound by 1 C"}, "crystal": "The start is a measured structure (at 293 K, Tsung-Yi Chou et al., 2003, doi:10.1021/ic034588x; COD 4314280). As it's used here, it's in P2_1/c and is made of molecules, with 2 C18H32F12In2N2O4 in a primitive cell.", "method": "Plane-wave PAW DFT in VASP 6.6.1, at 520 eV, without spin–orbit coupling. rev-vdW-DF2 relaxed the crystal, with its cell and in its starting symmetry unless a mode at Γ proved clearly unstable, and the free molecule. r²SCAN-D4, r²SCAN+rVV10 and, in all but the dearest crystals, PBE0-D4 are single points on those structures. The compound is taken to stay this crystal and to evaporate whole: melting, other crystal forms, the loss of a ligand and decomposition weren't calculated, so a value doesn't show that it can be sublimed. Each molecule is in a cube that keeps it over 9 Å from its images, with a dipole correction. The crystal's k-mesh is 2×2×2 for its energies, in a primitive cell of 9.0×12.0×13.0 Å, and repeats over at least 10.5 Å for its relaxation. PBE0's exact exchange is cut off at 7 Å in both phases. No other size of molecule was tried in the vapour. Every method shares rev-vdW-DF2's harmonic vibrations. The crystal has no thermal expansion or disorder, which overstates the entropy of sublimation and the pressure. The gas is ideal, with one conformer and any mirror image. Above its melting point the real pressure is the liquid's, which is lower. The vibrations come from finite differences, of 0.007 Å in the gas and 0.015 Å in the crystal, in a cell of 280 atoms at one k-point, with Phonopy and no dipole–dipole correction. Imaginary modes count as real, and none as under 8 cm⁻¹. By our own approximation, each group that can turn has a weak further spring, so that its entropy tends to a free rotor's and doesn't grow without limit.", "known_errors": ["In a check against measurements, rev-vdW-DF2 met our marks for enthalpies and temperatures, but missed our mark for changes between like compounds. They're mostly halides, carbonyls, cyclopentadienyls and β-diketonates, with no amide or alkoxide. Some vibrations, single points and gases' shapes were redone after its first scores.", "On 69 measured crystals the enthalpy's mean error was 13% in rev-vdW-DF2, 13% in r²SCAN-D4, 19% in r²SCAN+rVV10 and 11% in PBE0-D4, with biases of +8%, +3%, +17% and +3%. Part of that is the measurements', as two of one compound differ by 13% on average, in the 39 that have several. In rev-vdW-DF2 the change between 92 like pairs was off by 14 kJ/mol (81% of its mean size), with the right sign in 40 of the 53 changes of 10 kJ/mol or more.", "On 29, the kelvins at which a measured pressure is reached were off by 8%, 12%, 8% and 12%, in that order of methods, and the pressures by a mean 1.0, 1.6, 1.0 and 1.7 powers of ten. For the 16 metal-organics, hypothetical packings included, log10 of the calculated pressure over the measured one averaged +1.2, +1.9, +0.1 and +2.4, and 9 M(acac)3's entropies of sublimation were 12 to 20% too high, which r²SCAN+rVV10's high enthalpies offset.", "Hypothetical packings were off by 24% in 25 enthalpies and 15% in 6 temperatures, in rev-vdW-DF2. The worst temperature, ZrBr4's, was off by -44%.", "A second DFT program, our DFT code, repeated 44 early crystals' static energies on the same structures. It differed by a mean 1.5% in r²SCAN+rVV10, but was always lower in rev-vdW-DF2: by 4 to 7% for compounds with carbon, and by up to 18% for halides.", "In small crystals, 680 eV (six tested) or finer grids (five) moved the static energies by 0.6% at most. Another 3 Å on the least vacuum and the mesh's least repeat (eleven) moved them by up to 0.3%, or 2% in SbI3. A larger cell for the vibrations moved six crystals' entropies by up to 1.6%, and their lowest optical modes by up to 7%, but in 39 whose first cell had forces of over 0.04 eV/Å it moved the entropy by up to 6%, and in 17 of those a low mode by 10 to 58%. ", "For a random 30 early molecules of over 35 atoms, a longer search of the gas's shapes, from another seed, gained at most 0.6 kJ/mol (0.3% of the static energy). "], "spin": {"net_unpaired_electrons": "0", "about": "No other spin of the crystal's own molecule was calculated. The monomer's spin was chosen separately."}, "sublimation": [{"change": "In2(C7H10F6NO2)2(Me)4, crystal → In2(C7H10F6NO2)2(Me)4, gas", "static_energy_kJ_per_mol": {"rev-vdW-DF2": 167.6, "r²SCAN-D4": 151.7, "r²SCAN+rVV10": 184.5, "PBE0-D4": 138.1, "range": "46.4 kJ/mol, 29% of their mean size"}, "enthalpy_at_298_K_kJ_per_mol": {"rev-vdW-DF2": 161.0, "r²SCAN-D4": 145.2, "r²SCAN+rVV10": 178.0, "PBE0-D4": 131.5, "range": "46.5 kJ/mol, 30% of their mean size"}, "entropy_at_298_K_and_1_bar_J_per_mol_K": 273, "zero_point_change_kJ_per_mol": -6.3}, {"change": "1/2 In2(C7H10F6NO2)2(Me)4, crystal → InC9F6H16NO2 (the monomer), gas", "static_energy_kJ_per_mol": {"rev-vdW-DF2": 134.9, "r²SCAN-D4": 130.5, "r²SCAN+rVV10": 151.1, "PBE0-D4": 120.4, "range": "30.7 kJ/mol, 23% of their mean size"}, "enthalpy_at_298_K_kJ_per_mol": {"rev-vdW-DF2": 127.9, "r²SCAN-D4": 123.5, "r²SCAN+rVV10": 144.1, "PBE0-D4": 113.4, "range": "30.7 kJ/mol, 24% of their mean size"}, "entropy_at_298_K_and_1_bar_J_per_mol_K": 245, "zero_point_change_kJ_per_mol": -6.0}], "vapour_pressure_over_the_crystal": {"°C": [25, 100, 150, 200], "log10_Pa": {"r²SCAN-D4": [-3.8, 0.5, 2.5, 4.1], "r²SCAN+rVV10": [-7.4, -2.4, 0.0, 1.8], "PBE0-D4": [3.8, 5.3]}, "K_at_which_it_is_133_Pa_(1_Torr)": {"rev-vdW-DF2": 427, "r²SCAN-D4": 412, "r²SCAN+rVV10": 482, "PBE0-D4": 377, "range": "105 K, 25% of their mean size"}, "share_of_the_molecules_there": {"In2(C7H10F6NO2)2(Me)4": {"rev-vdW-DF2": 0.0025, "r²SCAN-D4": 0.048, "r²SCAN+rVV10": 0.0061, "PBE0-D4": 0.081}, "InC9F6H16NO2 (the monomer)": {"rev-vdW-DF2": 1.0, "r²SCAN-D4": 0.95, "r²SCAN+rVV10": 0.99, "PBE0-D4": 0.92}}}, "parts_of_the_first_static_energy_kJ_per_mol": {"parting_the_rigid_molecules_in_rev-vdW-DF2": 175.1, "their_relaxing_in_the_gas_in_rev-vdW-DF2": -7.5, "the_D4_term_of_r²SCAN-D4": 90.4, "the_D4_term_of_PBE0-D4": 140.7}, "in_rev-vdW-DF2": {"mean_bonds_Å": {"measured": {"In–O": 2.3, "In–C": 2.14, "In–N": 2.466}, "relaxed_crystal": {"In–O": 2.346, "In–C": 2.16, "In–N": 2.497}, "gas": {"In–O": 2.323, "In–C": 2.162, "In–N": 2.535}}, "crystal": {"density_g_per_cm3": 1.946, "short_contacts_between_molecules_Å": {"C···H": 2.63, "O···H": 2.5, "H···H": 2.24, "In···F": 4.2}, "lowest_optical_modes_at_Γ_cm-1": "19 20 20 24 25 28 34 34 39 39 41 44", "space_group": "P2_1/c", "hall_symbol": "-P 2ybc", "cell_Å_and_degrees": [8.972, 11.953, 13.05, 90.0, 103.307, 90.0], "fractional_sites": "In 0.3636 0.6141 0.5149; F 0.8368 0.6006 0.7108; F 0.9715 0.7194 0.6408; F 0.9342 0.5485 0.5791; F 0.6176 0.7440 0.3664; F 0.8380 0.8135 0.4509; F 0.8263 0.6425 0.3895; O 0.2747 0.9546 0.4514; O 0.6127 0.5853 0.5187; N 0.4945 0.7994 0.5471; C 0.1272 0.9613 0.3809; C 0.8655 0.6351 0.6175; C 0.7514 0.7180 0.4374; C 0.2670 0.9098 0.5516; C 0.7138 0.6734 0.5413; C 0.4284 0.8804 0.6096; C 0.6531 0.7721 0.5981; C 0.3575 0.5938 0.6784; C 0.2474 0.6555 0.3554; H 0.1444 0.9921 0.3051; H 0.0727 0.8781 0.3694; H 0.0515 0.0197 0.4108; H 0.1928 0.8343 0.5403; H 0.2169 0.9716 0.5974; H 0.4261 0.8423 0.6861; H 0.4995 0.9570 0.6248; H 0.7294 0.8452 0.6035; H 0.6543 0.7438 0.6785; H 0.4691 0.6194 0.7275; H 0.2668 0.6449 0.6989; H 0.3377 0.5055 0.6936; H 0.2809 0.5936 0.3026; H 0.1222 0.6533 0.3446; H 0.2827 0.7395 0.3362; H 0.4880 0.8348 0.4745"}, "gas": {"In2(C7H10F6NO2)2(Me)4": {"search": "The learned potential OrbMol-v2 relaxed 56 shaken starts, with any groups turned, and no other isomer tried. DFT relaxed the shape that it has in the crystal's start, and the potential's lowest. They ended within 0.3 kJ/mol.", "ligand_atoms_at_bonding_distance": "In has 2 C and 1 N and 2 O (×2)", "dipole_D": 0.0, "symmetry_within_0.3_Å": {"symmetry_number": 1}, "lowest_modes_cm-1": "7 23 25 32 32 42 47 49 50 55 60 66", "structure_Å": "In -0.825 0.975 1.356; In 0.825 -0.975 -1.356; F -1.741 1.509 -3.048; F -3.585 0.366 -3.376; F -1.643 -0.657 -3.352; F -3.253 -1.438 0.420; F -4.610 -1.068 -1.261; F -2.789 -2.254 -1.556; F 1.741 -1.509 3.048; F 3.585 -0.366 3.376; F 1.643 0.657 3.352; F 3.253 1.438 -0.420; F 4.610 1.068 1.261; F 2.789 2.254 1.556; O -4.612 1.371 3.211; O 4.612 -1.371 -3.211; O -1.224 0.063 -0.659; O 1.224 -0.063 0.659; N -3.256 1.401 0.780; N 3.256 -1.401 -0.780; C -4.588 1.119 4.612; C 4.588 -1.119 -4.612; C -2.366 0.334 -2.759; C -3.289 -1.166 -0.921; C 2.366 -0.334 2.759; C 3.289 1.166 0.921; C -3.870 2.532 2.851; C 3.870 -2.532 -2.851; C -2.481 0.147 -1.215; C 2.481 -0.147 1.215; C -3.864 2.616 1.338; C 3.864 -2.616 -1.338; C -3.286 1.366 -0.681; C 3.286 -1.366 0.681; C -0.206 2.990 0.872; C -1.350 -0.482 2.863; C 0.206 -2.990 -0.872; C 1.350 0.482 -2.863; H -5.173 0.208 4.785; H -3.552 0.964 4.969; H -5.040 1.958 5.175; H 5.173 -0.208 -4.785; H 3.552 -0.964 -4.969; H 5.040 -1.958 -5.175; H -2.833 2.454 3.240; H -4.331 3.442 3.285; H 2.833 -2.454 -3.240; H 4.331 -3.442 -3.285; H -3.276 3.492 1.020; H -4.902 2.752 0.972; H 3.276 -3.492 -1.020; H 4.902 -2.752 -0.972; H -4.314 1.361 -1.089; H -2.775 2.270 -1.048; H 4.314 -1.361 1.089; H 2.775 -2.270 1.048; H -1.065 3.610 0.578; H 0.308 3.471 1.714; H 0.491 2.927 0.024; H -1.014 -1.469 2.516; H -0.864 -0.260 3.822; H -2.439 -0.499 2.999; H 1.065 -3.610 -0.578; H -0.308 -3.471 -1.714; H -0.491 -2.927 -0.024; H 1.014 1.469 -2.516; H 0.864 0.260 -3.822; H 2.439 0.499 -2.999; H -3.754 0.596 1.176; H 3.754 -0.596 -1.176"}, "InC9F6H16NO2 (the monomer)": {"search": "The learned potential OrbMol-v2 relaxed 64 shaken starts, with its groups turned and its ligands swung about the metal. DFT relaxed the shape that it has in the crystal's start, and the potential's lowest. The second ended lower, by 5.1 kJ/mol.", "net_unpaired_electrons": 0, "ligand_atoms_at_bonding_distance": "In has 2 C and 1 N and 1 O", "dipole_D": 8.8, "symmetry_within_0.3_Å": {"symmetry_number": 1, "is_chiral": true}, "lowest_modes_cm-1": "19 32 41 46 64 72 75 79 85 100 102 114", "structure_Å": "In 1.346 -0.050 0.913; F 0.296 -1.565 -2.643; F -1.723 -0.929 -3.215; F -1.431 -2.791 -2.081; F -2.617 0.071 0.789; F -3.486 -0.422 -1.170; F -2.833 -2.023 0.179; O 1.944 2.628 1.351; O -0.204 -1.268 0.034; N -0.257 1.475 -0.025; C 2.539 3.055 2.577; C -0.995 -1.515 -2.207; C -2.512 -0.800 -0.284; C 0.839 3.436 0.955; C -1.064 -0.721 -0.864; C 0.246 2.829 -0.301; C -0.759 0.776 -1.219; C 2.946 -0.042 -0.537; C 0.907 -0.181 3.023; H 3.370 2.370 2.784; H 2.925 4.085 2.484; H 1.811 3.010 3.407; H 1.171 4.473 0.757; H 0.083 3.472 1.769; H 1.029 2.750 -1.073; H -0.548 3.494 -0.691; H -1.645 1.273 -1.651; H 0.045 0.794 -1.971; H 3.163 -1.073 -0.846; H 2.625 0.523 -1.424; H 3.856 0.420 -0.131; H 0.157 0.581 3.284; H 0.481 -1.171 3.230; H 1.798 -0.031 3.647; H -1.011 1.523 0.671"}}}, "run_times": ["r²SCAN single point on a molecule, to choose its spin, in VASP (70 atoms): 96 s on 32 vCPUs (AMD EPYC).", "rev-vdW-DF2 relaxation of a crystal and its cell in VASP (140 atoms): 1,274 s on 16 vCPUs (AMD EPYC).", "rev-vdW-DF2 force constants of a crystal by finite differences in VASP, 14 runs (280 atoms): 2,091 to 4,214 s each on 32 vCPUs (AMD EPYC, Intel Xeon).", "phonons and free energies from the force constants, in Phonopy (140 atoms): 5 s on 4 vCPUs (AMD EPYC).", "single points on a crystal, up to r²SCAN+rVV10, in VASP (140 atoms): 952 s on 16 vCPUs (AMD EPYC).", "single points on a crystal, up to PBE0, in VASP (140 atoms): 6,666 s on 32 vCPUs (AMD EPYC).", "rev-vdW-DF2 single point on a molecule in its crystal's shape, in VASP (70 atoms): 181 s on 32 vCPUs (Intel Xeon).", "a search of a molecule's shapes, with the learned potential OrbMol-v2, 4 runs (35 to 70 atoms): 33 to 521 s each on 8 vCPUs (AMD EPYC, Intel Xeon).", "rev-vdW-DF2 relaxation of a molecule in VASP, 2 runs (70 atoms): 1,180 to 1,495 s each on 32 vCPUs (AMD EPYC).", "rev-vdW-DF2 force constants of a molecule by finite differences in VASP, 8 runs (70 atoms): 1,397 to 2,886 s each on 32 vCPUs (AMD EPYC, Intel Xeon).", "single points on a molecule, up to r²SCAN+rVV10, in VASP (70 atoms): 679 s on 32 vCPUs (AMD EPYC).", "single points on a molecule, up to PBE0, in VASP (70 atoms): 1,529 s on 32 vCPUs (Intel Xeon).", "r²SCAN single point on a molecule, to choose its spin, in VASP (35 atoms): 80 s on 16 vCPUs (AMD EPYC).", "rev-vdW-DF2 relaxation of a molecule in VASP, 2 runs (35 atoms): 586 to 1,066 s each on 16 vCPUs (AMD EPYC, Intel Xeon).", "rev-vdW-DF2 force constants of a molecule by finite differences in VASP, 5 runs (35 atoms): 1,796 to 2,911 s each on 16 vCPUs (AMD EPYC).", "single points on a molecule, up to r²SCAN+rVV10, in VASP (35 atoms): 317 s on 16 vCPUs (AMD EPYC).", "single points on a molecule, up to PBE0, in VASP (35 atoms): 307 s on 16 vCPUs (AMD EPYC)."]}